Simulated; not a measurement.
{"formula": "In7IrVO8", "space_group": "F-43m", "property": "magnetic ordering temperature, exchange couplings and magnons", "method": {"name": "r²SCAN linear response, with a classical Monte Carlo", "program": "The DFT code and UppASD 6.0.2", "known_error": "On insulators it came within a fifth of the measured ordering temperature for 10 of 16 in our first test, but within a quarter for only 3 of 11 in a second, where it gave 0.5 to 5 times the measured one."}, "notes": ["These values belong to the calculated collinear order, which may well not be the real one, and another order would have others.", "The spins are turned slightly, with all the electrons free to relax, and the energy is mapped on E = −Σ J e·e over pairs of unit vectors, so a positive J favours parallel spins.", "The response is on a k-mesh of 64 points, with 352 empty bands and a smearing of 0.05 eV.", "The model leaves out anisotropy, which can hold a collinear order against a small gain.", "The Curie–Weiss temperature is much rougher than an ordering temperature, and can have the wrong sign where couplings compete.", "A coupling's neighbours are the number of such pairs that an atom of its first site has, on average.", "With the same couplings, quantum spins S would have mean-field and Curie–Weiss temperatures (S + 1)/S times as large as these classical ones.", "The values leave out spin–orbit coupling.", "The remaining notes are on the crystal's structure and ground state.", "r²SCAN can choose the wrong magnetic order, or give one to a crystal that really has none."], "caution": "Some of these results are doubtful; see the notes after them.", "structure": {"cell": {"a": 10.186}, "sites": [["In", "4a", 0, 0, 0], ["In", "24g", 0.5009, 0.25, 0.25], ["Ir", "4c", 0.25, 0.25, 0.25], ["V", "4b", 0.5, 0.5, 0.5], ["O", "16e", 0.6023, 0.6023, 0.6023], ["O", "16e", 0.8801, 0.8801, 0.8801]], "relaxed_in": "r²SCAN", "starting_structure": "a calculated one from the Open Quantum Materials Database"}, "values": {"neel_temperature_K": null, "mean_field_temperature_K": null, "curie_weiss_temperature_K": 1.1, "model_keeps_the_order": false, "magnon_bandwidth_meV": null, "mean_spins_with_what_they_induce_μB": {"V": 1.0}, "chief_couplings": [{"pair": "V–V", "distance_Å": 7.2, "neighbours": 12, "spins": "67% opposed", "J_meV": 0.02}, {"pair": "V–V", "distance_Å": 10.19, "neighbours": 6, "spins": "parallel", "J_meV": 0.01}]}, "ground_state": {"method": "r²SCAN", "program": "dft", "energy_above_hull_meV_per_atom": 0, "magnetic_order": "antiferromagnetic", "kind_of_order_is_decided_in_this_method": false}, "notes_on_the_results": {"notes": ["In this calculation it is an insulator, with a gap of 0.20 eV. That is judged on a k-mesh, between whose points so narrow a gap may close.", "All of one atom's couplings add up to: V +0.02 meV. In such a sum each counts as positive where it favours this order. The model fades them out between 7 and 14 Å, and each sum is of the faded ones, though the chief couplings are given whole. Pairs that the crystal's symmetry relates have different couplings in this order, which no Heisenberg model on a rigid lattice would give. The couplings are therefore averaged, and then add up to: V −0.03 meV. In the model, parallel spins lie 0.16 meV per spin below this order, with the structure held.", "Cooled in UppASD, the model ends in another collinear order, 0.16 meV per spin below this order. In that state the V–V pairs at 7.20 Å that are opposed in this order have a mean cosine of +1.00, and the V–V pairs at 12.48 Å that are opposed in this order have a mean cosine of +1.00. That is for the averaged couplings. With those that were calculated, a small turn lowers this order's energy markedly, so a canted state or another order may lie lower.", "In a classical Monte Carlo (UppASD) the cooled state orders at 0.91 K, against 1.1 K in mean field. Since that state isn't the collinear order that was calculated, neither of its temperatures is given as a value. Couplings from small turns may not hold so far from the calculated order, so they suggest only that turning some spins would lower it.", "In our tests this response put near neighbours' couplings up to about 4 meV too far in favour of the order that it started from. With couplings as weak as these, that can decide whether the order is stable, and raise its temperature and its magnons' energies and speeds.", "The remaining notes are on the crystal's structure and ground state.", "The magnetic order is undecided, since the orders that were compared may have ended in different structures or states.", "A distortion to a lower symmetry shifts atoms by up to 0.04 Å, which is averaged out in the structure that is given.", "The ground state's band edges weren't searched for again with spin–orbit coupling, so its gap with that may be too wide.", "Without a U, the gap in r²SCAN of a compound with moments on an open d shell can be several times too narrow."]}, "run_times": {"this_property": ["r²SCAN single point (34 atoms, 32 k-points, spin-polarised, light settings): 14 s on 16 vCPUs (AMD EPYC).", "r²SCAN single point with exchange couplings (34 atoms, 64 k-points, spin-polarised): 14 min on 16 vCPUs (AMD EPYC).", "UppASD, classical Heisenberg Monte Carlo temperature scan with the model's ground state (2 spins and 42 couplings per cell, supercells of some thousands of spins): 26 s on 16 vCPUs (AMD EPYC).", "Together these used 3.9 vCPU-hours."]}}